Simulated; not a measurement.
{"formula": "BaMgBiF", "space_group": "P4/nmm", "property": "point defect", "of": {"defect": "Al on Mg's site"}, "method": {"name": "HSE06 supercell at one k-point, with the atoms held where r²SCAN+rVV10 left them after a search in PBEsol, and corrected for its size", "program": "VASP 6.6.1, with our DFT code for the band gap and the permittivities, and pydefect 0.10.1 for the correction"}, "notes": ["Charges from +1 to −1 were calculated, in a supercell of 48 atoms whose images lie 10.4 Å apart. There, at one mean-value k-point, away from Γ, VASP relaxed eleven defect structures with PBEsol, and then, with r²SCAN+rVV10, the best at each charge that the defect held. A relaxation stops, often at its first step in the second functional, once it is predicted to gain under 4 meV more in the first or 8 meV in the second, and that gain is counted. One that runs out of steps may have up to 50 meV left. The size correction (after Kumagai and Oba) uses a static permittivity of 14.4 to 15.7 by axis.", "Only the nearest neighbours are listed, so longer bonds may be left out.", "A shallow level's depth isn't the hybrid's own, since the model takes its mass and permittivity from the study in r²SCAN.", "The remaining notes are on the crystal's structure and ground state.", "Without spin–orbit coupling, the gap in r²SCAN+rVV10 of a compound of Pb, Bi or Po can be far wider than the real one, as it is in PbTe and Bi₂Te₃.", "With spin–orbit coupling a gap in r²SCAN+rVV10 is usually too narrow, so it needn't be nearer the real one than the gap without."], "structure": {"origin_choice": 2, "cell": {"a": 4.656, "c": 9.748}, "sites": [["Ba", "2c", 0.25, 0.25, 0.3655], ["Mg", "2a", 0.75, 0.25, 0], ["Bi", "2c", 0.25, 0.25, 0.8156], ["F", "2b", 0.75, 0.25, 0.5]], "relaxed_in": "r²SCAN+rVV10", "starting_structure": "a calculated one, made by putting other elements into a structure from the Materials Project or the Crystallography Open Database and relaxing it with the learned potential PET-OMat"}, "values": {"host_band_gap_eV": 1.5, "stable_charges": [1, 0], "transition_levels": [{"charges": "+1/0", "above_valence_band_eV": 1.48, "below_conduction_band_eV": 0.02, "kind": "shallow donor"}]}, "ground_state": {"method": "r²SCAN+rVV10", "program": "our DFT code", "energy_above_hull_meV_per_atom": 0, "magnetic_order": "none"}, "notes_on_the_results": {"notes": ["VASP then ran HSE06 on three of the defect's structures and on the perfect cell, with the atoms held. Those are the states that were stable in r²SCAN or might become so, and the hybrid hasn't tested any other charge. The valence-band top is the perfect cell's highest level, moved by r²SCAN's step from its k-point to the true top, and the gap of 1.5 eV is HSE06's by our DFT code. These values leave out spin–orbit coupling, which narrows the ground state's gap by 0.56 eV.", "As the Fermi level rises through the gap, the defect's charge goes from +1 to 0. (+1/0) is shallow: no deeper state of its electron was found, and a hydrogen-like model with a calculated band mass of 0.35 free-electron masses binds it by roughly 0.022 eV. No negative state was found to be stable in the gap (though the crossing (+1/−1) lies only 0.12 eV inside the conduction band).", "Counting from the valence-band top, the study from r²SCAN+rVV10's energies, in the same gap, has (+1/0) shallow, about 0.022 eV from the conduction-band bottom by a hydrogen-like model.", "At a charge of +1, it has 4 Bi at 2.84 Å and 4 Mg at 3.33 Å, where Mg had 4 Bi at 2.94 Å and 4 Mg at 3.29 Å."], "on_the_method": {"known_error": "Twenty donors' levels were 0.13 eV from measured ones on average, but the eight deeper than 0.1 eV were 0.3 off and the worst 1.2."}}, "run_times": {"this_property": ["Our DFT code, r²SCAN single point, 2 runs (8 atoms): 9 s (75 k-points) and 16 s (192 k-points) on 4 vCPUs (AMD EPYC).", "Our DFT code, r²SCAN single point with band energies, 2 runs (8 atoms, 75 k-points): 7 s (bands at 3 k-points) and 25 s (bands at 58 k-points) on 4 vCPUs (AMD EPYC).", "Our DFT code, HSE06 single point (8 atoms, 64 k-points): 24 s on 16 vCPUs (AMD EPYC).", "Our DFT code, r²SCAN single point with band energies (8 atoms, 147 k-points, bands at 4 k-points): 11 s on 4 vCPUs (AMD EPYC).", "Our DFT code, r²SCAN DFPT Γ-point phonons, permittivity and Born charges with their ground state (8 atoms, 100 k-points, 500-point k-mesh for the density and further k-points of its own for the field's response): 59 s on 16 vCPUs (AMD EPYC).", "pydefect, finite-size charge corrections, 12 runs: 2 s each on 4 vCPUs, summing to 24 s.", "Its runs, timed or not, include those on the perfect crystal, and the semilocal search for the defect's structures."]}}